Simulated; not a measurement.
{"formula": "C20H14O2", "space_group": "P-1", "property": "point defect", "of": {"defect": "O vacancy"}, "method": {"name": "r²SCAN+rVV10 supercell at one k-point, searched from several starting structures in PBEsol, corrected for its size, and set against HSE06's band edges", "program": "VASP 6.6.1, with our DFT code for the band edges and the permittivity, and pydefect 0.10.1 for the correction", "known_error": "Seven anion vacancies' levels were 0.6 eV from measured ones on average; formation energies were 0.5 eV off for Schottky and Frenkel pairs, nearly all in halides, and a like calculation of neutral oxygen vacancies was 0.8 eV off."}, "notes": ["Charges from +2 to −2 were calculated, in a supercell of 108 atoms whose images lie 9.9 Å apart. There, at one mean-value k-point, away from Γ, VASP relaxed eleven defect structures with PBEsol, and then, with r²SCAN+rVV10, the best at each charge that the defect held. A relaxation stops, often at its first step in the second functional, once it is predicted to gain under 4 meV more in the first or 8 meV in the second, and that gain is counted. One that runs out of steps may have up to 50 meV left. The size correction (after Kumagai and Oba) uses a static permittivity of 2.8 to 4.4 by axis.", "The remaining notes are on the crystal's structure and ground state.", "In a crystal of molecules, the gap in r²SCAN+rVV10 was typically 35 to 45% narrower than by G₀W₀ in our tests."], "caution": "Some of these results are doubtful; see the notes after them.", "values": {"host_band_gap_eV": 3.58, "stable_charges": [1, 0], "transition_levels": [{"charges": "+1/0", "above_valence_band_eV": 1.19, "below_conduction_band_eV": 2.39}], "formation_energy_with_fermi_level_at_valence_band_top_eV": {"+2": 1.45, "+1": 0.78, "0": 1.97}, "formation_energy_with_fermi_level_in_mid_gap_eV": 1.97, "growth_for_these_energies": {"chemical_potentials_from_elements_at_0_K_eV": {"O": -2.56}, "in_equilibrium_with": ["the phases into which the crystal would decompose, in its place", "elemental C", "solid CH₄ from the Materials Project", "solid H₂O from the Materials Project"]}, "unpaired_electrons": {"+1": 1, "0": 2}, "capture_of_a_carrier": {"charge_before": 1, "captures": "electron", "zero_phonon_line_eV": 2.39, "relaxation_energy_eV": 0.15, "mean_phonon_energy_meV": 86, "huang_rhys_factor": null, "classical_barrier_to_nonradiative_capture_eV": 8.04, "emission_peak_if_radiative_eV": 2.23, "emission_width_at_300_K_eV": 0.28}}, "structure": {"cell": {"a": 6.359, "b": 7.184, "c": 8.686, "alpha": 68.93, "beta": 82.37, "gamma": 63.92}, "sites": [["C", "2i", 0.0099, 0.1834, 0.1372], ["C", "2i", 0.0321, 0.2068, 0.2852], ["C", "2i", 0.1636, 0.213, 0.0104], ["C", "2i", 0.2087, 0.262, 0.3074], ["C", "2i", 0.2454, 0.2656, 0.4713], ["C", "2i", 0.3407, 0.2658, 0.0328], ["C", "2i", 0.3538, 0.589, 0.3617], ["C", "2i", 0.363, 0.2909, 0.1799], ["C", "2i", 0.3753, 0.3898, 0.4825], ["C", "2i", 0.4787, 0.6972, 0.3788], ["H", "2i", 0.0836, 0.8211, 0.6144], ["H", "2i", 0.1258, 0.862, 0.878], ["H", "2i", 0.1479, 0.1945, 0.8943], ["H", "2i", 0.2342, 0.6616, 0.2568], ["H", "2i", 0.4621, 0.2867, 0.9354], ["H", "2i", 0.463, 0.8519, 0.2863], ["H", "2i", 0.5051, 0.326, 0.1981], ["O", "2i", 0.1784, 0.1618, 0.5972]], "relaxed_in": "r²SCAN+rVV10", "starting_structure": "a measured one from the Crystallography Open Database"}, "ground_state": {"method": "r²SCAN+rVV10", "program": "our DFT code", "energy_above_hull_meV_per_atom": 198, "magnetic_order": "none"}, "notes_on_the_results": {"notes": ["Aligned by the mean electrostatic potential, HSE06's valence-band top lies 0.50 eV below r²SCAN+rVV10's, and its conduction-band bottom 0.40 eV above r²SCAN+rVV10's, whose gap is 2.68 eV with the supercell's settings. Unless it is said below, a deep level stays put while those edges move, so its depth changes by that edge's shift.", "At a charge of 0, with two unpaired electrons and 36% of the atoms' spin on one C, its nearest C (at first 1.23 Å away) moves about 0.25 Å outwards. At a charge of +1, with one unpaired electron and 55% of the atoms' spin on one C, its nearest C (at first 1.23 Å away) moves about 0.3 Å outwards.", "At a charge of +2 it or the atoms near it can rearrange, but the best such structure that was found misses being stable by 0.68 eV where it comes nearest: one C atom nearby moves 1.0 Å away from the site, and then has 2 C at 1.33 Å, while 3 other C atoms move 0.6 Å.", "By these energies the crystal can't form from H₂ and O₂ at 1000 K and 1 bar (−0.71 eV for H and −1.10 eV for O), so, of the growths that its competing phases allow, the one that needs the least of those gases is taken, whether or not it is the best. These energies put the crystal 198 meV per atom above its competing phases of other formulas, so it is taken as level with them, which narrows the chemical potentials' range or fixes them.", "At a charge of +1 the defect can capture an electron from the conduction-band bottom, which frees 2.39 eV. The atoms then move, by 1.3 amu^½ Å in mass-weighted distance, and give 0.15 eV to phonons, so the emission peaks at 2.23 eV. Of that relaxation, 0.06 eV is the correction for the cell's size, mostly for the ions' polarisation beyond it. The motion and its forces are only those within the cell. By the forces that set off that motion, the phonons' mean energy is 86 meV, and so the Huang–Rhys factor is 1.8. That makes the band 0.27 eV wide at half its height in the cold, and 0.28 eV at 300 K. The two states' parabolas cross 8.0 eV up, which is the classical barrier to capture without light. Any error in HSE06's gap passes into these energies. Stiff modes rule the phonons' mean energy, and far softer ones the atoms' motion, so that Huang–Rhys factor can't be trusted. In our tests in GaN, this method's emission peaks were 0.15 to 0.9 eV too low.", "These numbers aren't settled, and are only for information. With the Fermi level at the valence-band top, the formation energy came out at 6.19 eV at a charge of −1.", "With the Fermi level at the valence-band top, the formation energy is 10.90 eV at a charge of −2. By these runs that charge is never stable, and in a larger cell the defect may not keep it.", "No growth is in equilibrium with so unstable a crystal. Its own atoms' chemical potentials are on average 0.20 eV higher than those that are used, and one element's may be many times that, which would shift the formation energies, but not the levels.", "The size correction reaches 1.7 eV, so the energy at a charge of +2 is less sure. Each charge's spin was chosen at a k-point that splits degenerate levels, and in PBEsol unless another came close there, so a higher one may be the true one. Only the nearest neighbours are listed, so longer bonds may be left out. HSE06 often makes so wide a gap too narrow, by a few tenths of an eV or, in the widest, by over 2 eV, so levels may lie further from one edge or both than is given, and one just inside the true gap may be missed. The edges' error also passes into the formation energies of charged states, and of those with a shallow or localised carrier.", "The remaining notes are on the crystal's structure and ground state.", "Its volume ends 9% smaller than in the measured structure from which it began. The calculation leaves out thermal and zero-point expansion."]}, "run_times": {"this_property": ["Our DFT code, r²SCAN single point, 2 runs (36 atoms): 6 s (32 k-points) and 9 s (120 k-points) on 16 vCPUs (AMD EPYC).", "Our DFT code, r²SCAN single point with band energies, 4 runs (36 atoms): from 8 s (32 k-points, bands at 38 k-points) to 12 s (32 k-points, bands at 118 k-points) on 16 vCPUs (AMD EPYC), summing to 37 s.", "Our DFT code, HSE06 single point with band energies (36 atoms, 32 k-points, bands at 1 k-point): 3.3 min on 16 vCPUs (AMD EPYC).", "Our DFT code, r²SCAN DFPT Γ-point phonons, permittivity and Born charges with their ground state (36 atoms, 60 k-points, further k-points of its own for the field's response): 89 s on 16 vCPUs (AMD EPYC).", "pydefect, finite-size charge corrections, 13 runs: 2 to 3 s each on 4 vCPUs, summing to 27 s.", "Its runs, timed or not, include those on the perfect crystal, and any on an element, but not those behind its hull of competing phases."]}}